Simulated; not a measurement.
{"series": "Rh(PF3)* → Rh* + PF3*, on the clean faces of conductors", "what_changes": "the face", "about": "These values are gathered from the members' own records, and the series may have further members that aren't given here. A pair of members is compared in the methods that have both. The methods disagree on it if two put it in opposite orders, each by more than any stated margin, and it's otherwise too close to tell if one is within that margin. Signs are counted likewise. A percentage is null where the mean size is within the margin. Agreement between methods doesn't show that they're right.", "quantities": [{"quantity": "the reaction's energy, in eV", "methods_and_checks": ["Plane-wave PAW DFT. rev-vdW-DF2 made the structures and vibrations, from starts that learned potentials proposed, and r²SCAN+rVV10, optB88-vdW and RPBE are single points on those structures. optB88-vdW is close kin to rev-vdW-DF2, so their agreement shows little, and RPBE has no dispersion, so it binds large fragments too weakly. A star marks what is adsorbed. Each fragment is alone in its cell on a clean face, where a film that grows is crowded and rough. Energies are electronic, with no zero-point energy unless they say so. Against 9 binding energies of H, O and small molecules on Ru, Rh and Ir, derived from measurements, the mean absolute error was 0.33 eV (29% of the mean size) in rev-vdW-DF2, 0.49 (43%) in r²SCAN+rVV10, 0.33 (29%) in optB88-vdW and 0.29 (25%) in RPBE. In rev-vdW-DF2, all of them were too strong. RPBE's error is mostly that of NH₃ and two alkanes, which it binds too weakly or not at all. In rev-vdW-DF2, 7 differences between them of over 0.2 eV (0.61 on average) were 25% off, and 100% had the right sign. So rev-vdW-DF2 missed our pass mark (0.2 eV and 25%, with differences under 50% off and 85% right in sign). Trends between faces are barely tested. No measured case had a halogen, a precursor or a large ligand, or was on Mo or a compound. In all 26 whole reactions that were checked against tabulated enthalpies (of metal halides, carbonyls and RuO₄), all four methods put the way from the gaseous precursor to the film too far uphill, by a mean 1.6 to 1.9 eV a molecule (47% to 57% of the mean size). Their spread doesn't show this error, and how it's shared among the steps is unknown."], "members": [{"member": "MnP-type RhSi(011)", "rev-vdW-DF2": 0.69, "r²SCAN+rVV10": 0.76, "optB88-vdW": 0.68, "RPBE": 0.75}, {"member": "Rh(100)", "note": "Rh(PF3)* has a ligand that touches its Rh only by another atom than the usual P, which is 3.16 Å away.", "rev-vdW-DF2": -0.12, "r²SCAN+rVV10": -0.06, "optB88-vdW": -0.16, "RPBE": -0.32}, {"member": "Rh(111)", "rev-vdW-DF2": -0.08, "r²SCAN+rVV10": -0.14, "optB88-vdW": -0.06, "RPBE": 0.07}, {"member": "Rh(211)", "rev-vdW-DF2": -0.07, "r²SCAN+rVV10": -0.09, "optB88-vdW": -0.06, "RPBE": -0.1}, {"member": "RhAl(110)", "rev-vdW-DF2": 0.05, "r²SCAN+rVV10": -0.01, "optB88-vdW": 0.07, "RPBE": 0.07}], "agreement": {"margin": 0.05, "all methods but RPBE": {"on_each_member's_sign": {"agree": 4, "disagree": 0, "too_close_to_tell": 1}, "on_each_pair's_order": {"agree": 6, "disagree": 1, "too_close_to_tell": 3}}, "all methods": {"on_each_member's_sign": {"agree": 3, "disagree": 1, "too_close_to_tell": 1}, "on_each_pair's_order": {"agree": 5, "disagree": 1, "too_close_to_tell": 4}}, "r²SCAN+rVV10 against rev-vdW-DF2": {"on_each_member's_sign": {"agree": 4, "disagree": 0, "too_close_to_tell": 1}, "on_each_pair's_order": {"agree": 6, "disagree": 0, "too_close_to_tell": 4}, "mean_difference": -0.002, "mean_absolute_difference_as_percent_of_the_mean_size": 26.7, "mean_absolute_difference_in_changes_between_members_as_percent_of_their_mean_size": 21.7}, "optB88-vdW against rev-vdW-DF2": {"on_each_member's_sign": {"agree": 4, "disagree": 0, "too_close_to_tell": 1}, "on_each_pair's_order": {"agree": 7, "disagree": 0, "too_close_to_tell": 3}, "mean_difference": 0.0, "mean_absolute_difference_as_percent_of_the_mean_size": 9.9, "mean_absolute_difference_in_changes_between_members_as_percent_of_their_mean_size": 8.6}, "RPBE against rev-vdW-DF2": {"on_each_member's_sign": {"agree": 3, "disagree": 1, "too_close_to_tell": 1}, "on_each_pair's_order": {"agree": 6, "disagree": 0, "too_close_to_tell": 4}, "mean_difference": 0.0, "mean_absolute_difference_as_percent_of_the_mean_size": 45.5, "mean_absolute_difference_in_changes_between_members_as_percent_of_their_mean_size": 45.1}}}, {"quantity": "the barrier, as the rise from the reactants to the highest of them, the top and the products, in eV", "methods_and_checks": ["Plane-wave PAW DFT. rev-vdW-DF2 made the structures and vibrations, from starts that learned potentials proposed, and r²SCAN+rVV10, optB88-vdW and RPBE are single points on those structures. optB88-vdW is close kin to rev-vdW-DF2, so their agreement shows little, and RPBE has no dispersion, so it binds large fragments too weakly. A star marks what is adsorbed. Each fragment is alone in its cell on a clean face, where a film that grows is crowded and rough. Energies are electronic, with no zero-point energy unless they say so. Against 15 barriers of small molecules on Ru, Rh, Ir and NiAl, derived from measurements (three are those of functionals that match molecular beams, one of them RPBE), the mean absolute error was 0.41 eV (46% of the mean size) in rev-vdW-DF2, 0.50 (55%) in r²SCAN+rVV10, 0.35 (39%) in optB88-vdW and 0.16 (18%) in RPBE. On average rev-vdW-DF2 put the 7 from the gas 0.56 eV (77%) too low, the 5 splittings on the surface 0.29 eV (31%) too low and the 3 recombinations 0.28 eV (22%) too high. In rev-vdW-DF2, 29 differences between them of over 0.2 eV (0.87 on average) were 58% off, and 86% had the right sign. So rev-vdW-DF2 missed our pass mark (0.2 eV and 25%, with differences under 50% off and 85% right in sign). RPBE met it. Trends between faces are barely tested. No measured case had a halogen, a precursor or a large ligand, or was on Mo or a silicide. In all 26 whole reactions that were checked against tabulated enthalpies (of metal halides, carbonyls and RuO₄), all four methods put the way from the gaseous precursor to the film too far uphill, by a mean 1.6 to 1.9 eV a molecule (47% to 57% of the mean size). Their spread doesn't show this error, and how it's shared among the steps is unknown."], "members": [{"member": "MnP-type RhSi(011)", "rev-vdW-DF2": 1.48, "r²SCAN+rVV10": 1.59, "optB88-vdW": 1.47, "RPBE": 1.65}, {"member": "Rh(100)", "note": "The saddle's mode hardly changes the reacting Rh–F distance, so it's mainly another motion, such as a turn, a slide or an approach to the slab. Rh(PF3)* has a ligand that touches its Rh only by another atom than the usual P, which is 3.16 Å away.", "rev-vdW-DF2": 0.02, "r²SCAN+rVV10": 0.02, "optB88-vdW": 0.02, "RPBE": 0.02}, {"member": "Rh(111)", "rev-vdW-DF2": 0.14, "r²SCAN+rVV10": 0.08, "optB88-vdW": 0.15, "RPBE": 0.32}, {"member": "Rh(211)", "note": "On the lowest proposed path DFT found no saddle, and its start relaxed straight to the products.", "rev-vdW-DF2": 0.11, "r²SCAN+rVV10": 0.07, "optB88-vdW": 0.14, "RPBE": 0.15}, {"member": "RhAl(110)", "rev-vdW-DF2": 1.03, "r²SCAN+rVV10": 0.97, "optB88-vdW": 1.04, "RPBE": 1.08}], "agreement": {"margin": 0.05, "all methods but RPBE": {"on_each_member's_sign": {"agree": 4, "disagree": 0, "too_close_to_tell": 1}, "on_each_pair's_order": {"agree": 8, "disagree": 0, "too_close_to_tell": 2}}, "all methods": {"on_each_member's_sign": {"agree": 4, "disagree": 0, "too_close_to_tell": 1}, "on_each_pair's_order": {"agree": 8, "disagree": 0, "too_close_to_tell": 2}}, "r²SCAN+rVV10 against rev-vdW-DF2": {"on_each_member's_sign": {"agree": 4, "disagree": 0, "too_close_to_tell": 1}, "on_each_pair's_order": {"agree": 8, "disagree": 0, "too_close_to_tell": 2}, "mean_difference": -0.01, "mean_absolute_difference_as_percent_of_the_mean_size": 9.7, "mean_absolute_difference_in_changes_between_members_as_percent_of_their_mean_size": 10.4}, "optB88-vdW against rev-vdW-DF2": {"on_each_member's_sign": {"agree": 4, "disagree": 0, "too_close_to_tell": 1}, "on_each_pair's_order": {"agree": 9, "disagree": 0, "too_close_to_tell": 1}, "mean_difference": 0.008, "mean_absolute_difference_as_percent_of_the_mean_size": 2.2, "mean_absolute_difference_in_changes_between_members_as_percent_of_their_mean_size": 2.3}, "RPBE against rev-vdW-DF2": {"on_each_member's_sign": {"agree": 4, "disagree": 0, "too_close_to_tell": 1}, "on_each_pair's_order": {"agree": 9, "disagree": 0, "too_close_to_tell": 1}, "mean_difference": 0.088, "mean_absolute_difference_as_percent_of_the_mean_size": 15.8, "mean_absolute_difference_in_changes_between_members_as_percent_of_their_mean_size": 12.8}}}]}